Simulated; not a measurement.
{"formula": "Mo2CrSi6", "space_group": "C222", "property": "electric field gradients and quadrupole couplings", "method": {"name": "r²SCAN", "program": "dft", "known_error": "In our tests on 74 crystals, 83 quadrupole couplings of various elements lay typically 10% from the measured ones, and within 25% four times in five, though small ones can be far off."}, "notes": ["The gradients are for atoms at rest. Vzz is the tensor's principal value of largest size. A coupling is the size of eQVzz/h, for the isotope's tabulated quadrupole moment Q (Stone, IAEA, INDC(NDS)-0833, 2021). A site's number counts its element's sites in the structure's order.", "The remaining notes are on the crystal's structure and ground state.", "r²SCAN puts the magnetic metals Cr, Fe and Co too low in energy beside many of their compounds, so one that has been made can seem unstable, most of all where that element is among its competing phases.", "In an intermetallic compound, boride, carbide or silicide of a transition metal, the gap in r²SCAN can be too wide as well as too narrow."], "values": {"sites": {"Mo": {"Vzz_1e21_V_per_m2": -3.72, "asymmetry": 0.53, "isotope": "95Mo", "quadrupole_coupling_size_MHz": 1.98, "highest_NQR_line_MHz": 0.566}, "Cr": {"Vzz_1e21_V_per_m2": 1.23, "asymmetry": 0.23, "Vzz_axis": "along b (towards a neighbouring Si)", "isotope": "53Cr", "quadrupole_coupling_size_MHz": 4.46, "highest_NQR_line_MHz": 2.25}, "Si1": {"Vzz_1e21_V_per_m2": -2.11, "asymmetry": 0.18}, "Si2": {"Vzz_1e21_V_per_m2": 1.41, "asymmetry": 0.79}}}, "structure": {"cell": {"a": 4.505, "b": 7.878, "c": 6.486}, "sites": [["Mo", "4k", 0.25, 0.25, 0.6684], ["Cr", "2a", 0, 0, 0], ["Si", "4g", 0, 0.3383, 0], ["Si", "8l", 0.2497, 0.0807, 0.3275]], "relaxed_in": "r²SCAN", "starting_structure": "a calculated one from the Alexandria database"}, "ground_state": {"method": "r²SCAN", "program": "dft", "energy_above_hull_meV_per_atom": 49, "magnetic_order": "none"}, "notes_on_the_results": {"notes": ["By Löwdin's projections, Cr's d orbitals hold 5.57 electrons, and dxy + dx²−y² − (dxz + dyz)/2 − dz² is +0.03, with z along the axis of Vzz. These counts move charge from anions to cations, so they compare only between sites with like neighbours, and to about 0.03 electron. A positive imbalance makes Vzz more positive, but uneven p orbitals, which aren't counted, often outweigh it."]}, "run_times": {"this_property": ["r²SCAN single point with electric field gradients (9 atoms, 320 k-points): 11 s on 4 vCPUs (AMD EPYC).", "r²SCAN single point (9 atoms, 320 k-points): 13 s on 4 vCPUs (AMD EPYC).", "Together these used 96 vCPU-seconds."]}}